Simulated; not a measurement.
{"formula": "ScTaO4", "space_group": "P2_1/c", "property": "elastic stiffness", "method": {"name": "r²SCAN, from the stresses under strains of about 1% with the atoms relaxed, at 0 K", "program": "dft", "known_error": "In our tests of r²SCAN on semiconductors and insulators without moments, the bulk modulus was typically 6% from the measured one (167 crystals), and the shear modulus 4%, mostly too high (57)."}, "notes": ["The constants are the independent ones, in Voigt's notation, with x along a and y in the plane of a and b.", "The first three moduli are a polycrystal's, as Hill's means of Reuss's and Voigt's bounds, and they give the sound speeds and the Debye temperature. The hydrostatic bulk modulus is a single crystal's, in the limit of zero pressure. The minimum conductivity is Cahill's estimate of what vibrations alone would carry in the same solid fully disordered, at high temperature, and isn't the crystal's.", "An elastically stable crystal can still have unstable vibrations.", "The values leave out spin–orbit coupling.", "The remaining notes are on the crystal's structure and ground state.", "In a wide-gap oxide of Ti, V, Nb, Ta, Mo or W, the gap in r²SCAN is typically 0 to 15% below the measured edge of absorption, by our tests."], "values": {"bulk_modulus_GPa": 213, "shear_modulus_GPa": 107, "young_modulus_GPa": 275, "poisson_ratio": 0.28, "elastically_stable": true, "elastic_constants_GPa": {"C11": 309, "C12": 168, "C13": 145, "C22": 277, "C23": 161, "C33": 402, "C44": 150, "C55": 115, "C66": 172, "C15": 38.3, "C25": -27.1, "C35": 36.1, "C46": -51.7}, "density_g_per_cm3": 6.76, "hydrostatic_bulk_modulus_GPa": 211, "bulk_modulus_bounds_GPa": [211, 215], "shear_modulus_bounds_GPa": [92.4, 122], "universal_anisotropy_index": 1.6, "bulk_over_shear_modulus": 1.99, "young_moduli_along_x_y_z_GPa": [180, 141, 281], "linear_compressibilities_along_x_y_z_per_TPa": [1.77, 1.81, 1.17], "longitudinal_sound_speed_km_per_s": 7.25, "transverse_sound_speed_km_per_s": 3.98, "mean_sound_speed_km_per_s": 4.44, "debye_temperature_K": 579, "minimum_lattice_thermal_conductivity_W_per_m_K": 1.6}, "structure": {"cell": {"a": 5.706, "b": 4.775, "c": 5.677, "beta": 112.93}, "sites": [["Sc", "2a", 0, 0, 0], ["Ta", "2d", 0.5, 0, 0.5], ["O", "4e", 0.1681, 0.1828, 0.3642], ["O", "4e", 0.3626, 0.707, 0.6682]], "relaxed_in": "r²SCAN", "starting_structure": "a calculated one from the Alexandria database"}, "ground_state": {"method": "r²SCAN", "program": "dft", "energy_above_hull_meV_per_atom": 27, "magnetic_order": "none"}, "notes_on_the_results": {"notes": ["The remaining notes are on the crystal's structure and ground state.", "The crystal lies 27 meV per atom above another structure of this formula, one from the Materials Project in space group P2/c."]}, "run_times": {"this_property": ["r²SCAN relaxation in a fixed cell for the elastic constants, 9 runs (12 atoms, 120 k-points): from 8 s to 17 s (both of those: 4 steps) on 16 vCPUs, summing to 1.7 min."]}}